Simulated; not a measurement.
{"material": "Ag(111) on WB(110) (α-MoB structure)", "family": "metal films on borides", "design": {"metal": "Ag(111)", "substrate": "WB(110)"}, "interface": "Ag(111) on WB(110) (α-MoB structure)", "metal_structure": "fcc", "model": "A clean film on a clean face, at 0 K. It is strained to a common cell with at least six of its atoms to a layer, and never to a smaller one or a multiple of that, even where the two lattices match, so it usually meets the face at many different sites. The work of adhesion is the work to part them, or twice the metal's surface energy if that is less. The contact angle follows from it by the Young–Dupré equation.", "method": "r²SCAN+rVV10 with PAW at 450 eV, in the DFT code. The learned potential PET-MAD searched for the face's reconstruction and the film's placing, and DFT relaxed the lowest that it found, with the ceramic's lower half held and the film's outer layers rigid. There is no dipole correction. Each material's crystal and surface energy, and an insulator's band edges, were calculated once beforehand, and aren't among this design's timed runs.", "check_against_measurements": {"summary": "The work of adhesion was compared with published wetting, mostly read at second hand (Samsonov 1973, Passerone 2006 and 2007, and others). Nearly all is of liquid drops, whose works were divided by 0.78, the median ratio of the liquids' measured tensions to the calculated surface energies. On 18 pairs, changes were 1.21 J/m² off, against 1.36 for predicting none. All 18 were calculated to wet fully, though 13 were measured at over 90°, perhaps on oxidised faces. Each value is then twice the metal's surface energy, whatever the substrate. With one disputed pair, Cu on TiB₂, the method is no better than predicting no change. The height is unchecked. Those pairs are all on TiB₂, ZrB₂ and HfB₂, so the other borides are unchecked, as are films of Sb, Bi and compounds.", "properties": {"work of adhesion": {"bar": "missed, with an error in a change of 1.21 J/m² where at most 0.45 was allowed, and 55% of signs right where 80% were needed", "least_change_taken_as_resolved": "1.3 J/m²"}}}, "work_of_adhesion_J_per_m2": 2.15, "work_to_part_J_per_m2": 2.15, "work_to_part_before_sides_relax_J_per_m2": 2.38, "work_to_part_by_PET_MAD_J_per_m2": 1.63, "given_back_as_sides_relax_J_per_m2": {"film": 0.16, "ceramic": 0.07}, "contact_angle_degrees": 42, "metal_surface_energy_J_per_m2": 1.24, "ceramic_surface_energy_mean_of_both_faces_J_per_m2": 2.87, "first_layer_above_highest_ceramic_atom_angstrom": 2.05, "first_layer_to_nearest_ceramic_atom": {"Ag–W": {"least_angstrom": 2.7, "mean_angstrom": 2.92, "film_atoms": 15, "film_atoms_near_the_least": 11, "near_means_within_angstrom": 0.35}, "Ag–B": {"least_angstrom": 2.3, "mean_angstrom": 2.69, "film_atoms": 15, "film_atoms_near_the_least": 9, "near_means_within_angstrom": 0.35}}, "in_the_top_angstrom_of_a_cell_of_the_bare_face": "4 B and 2 W", "area_angstrom2": 111.8, "film_principal_strains": [0.06, -0.0225], "angle_as_laid_between_film_shortest_in_plane_bond_and_face_shortest_repeat_degrees": 11.4, "k_mesh": [3, 2, 1], "crystals": ["WB is indexed in I41/amd, with a = 3.124 Å, c = 16.869 Å, as DFT relaxed it. It started from the Crystallography Open Database's entry 9008954, which PET-MAD relaxed first."], "structure_relaxed_by_PET_MAD": {"cell_angstrom": [[-7.6, -4.273, 0.0], [3.357, -12.82, 0.0], [0.0, 0.0, 27.919]], "elements": ["W", "W", "W", "W", "W", "W", "B", "B", "B", "B", "B", "B", "W", "W", "W", "W", "W", "W", "B", "B", "B", "B", "B", "B", "W", "W", "W", "W", "W", "W", "B", "B", "B", "B", "B", "B", "W", "W", "W", "W", "W", "W", "B", "B", "B", "B", "B", "B", "W", "W", "W", "W", "W", "W", "B", "B", "B", "B", "B", "B", "W", "W", "W", "W", "W", "W", "B", "B", "B", "B", "B", "B", "W", "W", "W", "W", "W", "W", "B", "B", "B", "B", "B", "B", "W", "W", "W", "W", "W", "W", "B", "B", "B", "B", "B", "B", "Ag", "Ag", "Ag", "Ag", "Ag", "Ag", "Ag", "Ag", "Ag", "Ag", "Ag", "Ag", "Ag", "Ag", "Ag", "Ag", "Ag", "Ag", "Ag", "Ag", "Ag", "Ag", "Ag", "Ag", "Ag", "Ag", "Ag", "Ag", "Ag", "Ag", "Ag", "Ag", "Ag", "Ag", "Ag", "Ag", "Ag", "Ag", "Ag", "Ag", "Ag", "Ag", "Ag", "Ag", "Ag", "Ag", "Ag", "Ag", "Ag", "Ag", "Ag", "Ag", "Ag", "Ag", "Ag", "Ag", "Ag", "Ag", "Ag", "Ag"], "positions_angstrom": [[-5.935, -7.26, 5.686], [-3.696, -15.806, 5.686], [-4.816, -11.533, 5.686], [0.576, -5.558, 5.686], [-0.543, -1.284, 5.686], [1.695, -9.831, 5.686], [0.489, -7.843, 5.5], [-0.63, -3.57, 5.5], [1.608, -12.117, 5.5], [-5.848, -4.975, 5.501], [-3.61, -13.522, 5.501], [-4.729, -9.248, 5.501], [-3.293, -7.702, 6.635], [-4.412, -3.428, 6.635], [-2.174, -11.975, 6.635], [-2.068, -5.117, 6.636], [0.171, -13.663, 6.636], [-0.948, -9.39, 6.636], [-1.029, -7.15, 6.113], [-2.148, -2.877, 6.113], [0.09, -11.424, 6.113], [-4.326, -5.667, 6.105], [-2.088, -14.214, 6.105], [-3.207, -9.94, 6.105], [-6.496, -5.141, 7.755], [-4.258, -13.688, 7.755], [-5.376, -9.415, 7.755], [1.133, -7.679, 7.755], [0.014, -3.406, 7.755], [2.252, -11.952, 7.755], [-0.125, -5.741, 7.761], [-1.244, -1.468, 7.761], [0.994, -10.014, 7.761], [-5.237, -7.08, 7.761], [-2.999, -15.626, 7.761], [-4.118, -11.353, 7.761], [-3.826, -5.568, 8.805], [-1.588, -14.115, 8.805], [-2.707, -9.842, 8.805], [-1.536, -7.252, 8.805], [-2.655, -2.978, 8.805], [-0.417, -11.525, 8.805], [-1.43, -4.941, 8.805], [0.808, -13.488, 8.805], [-0.311, -9.214, 8.805], [-3.932, -7.879, 8.805], [-5.05, -3.606, 8.805], [-2.812, -12.152, 8.805], [-5.901, -7.262, 9.961], [-3.664, -15.81, 9.963], [-4.785, -11.534, 9.961], [0.544, -5.558, 9.96], [-0.579, -1.282, 9.964], [1.658, -9.83, 9.962], [0.44, -7.869, 9.978], [-0.682, -3.598, 9.975], [1.558, -12.141, 9.988], [-5.801, -4.95, 9.986], [-3.56, -13.492, 9.974], [-4.683, -9.223, 9.979], [-3.247, -7.681, 10.977], [-4.362, -3.412, 10.977], [-2.129, -11.951, 10.988], [-2.112, -5.142, 10.986], [0.119, -13.679, 10.979], [-0.998, -9.413, 10.974], [-0.86, -7.076, 10.999], [-1.982, -2.796, 11.005], [0.264, -11.338, 11.028], [-4.508, -5.753, 11.024], [-2.263, -14.297, 11.008], [-3.386, -10.018, 11.008], [-6.454, -5.13, 12.169], [-4.215, -13.679, 12.135], [-5.334, -9.398, 12.156], [1.084, -7.692, 12.154], [-0.032, -3.411, 12.135], [2.213, -11.96, 12.171], [-0.037, -5.677, 12.419], [-1.164, -1.413, 12.398], [1.043, -9.986, 12.357], [-5.289, -7.104, 12.359], [-3.071, -15.672, 12.382], [-4.208, -11.406, 12.413], [-3.761, -5.534, 13.111], [-1.564, -14.104, 13.093], [-2.709, -9.805, 13.093], [-1.533, -7.288, 13.079], [-2.677, -2.988, 13.09], [-0.482, -11.556, 13.119], [-1.452, -4.964, 13.245], [0.789, -13.511, 13.198], [-0.362, -9.283, 13.192], [-3.891, -7.812, 13.203], [-5.03, -3.578, 13.197], [-2.795, -12.125, 13.242], [-6.683, -21.48, 15.533], [-1.859, -18.596, 15.452], [-6.793, -24.236, 15.578], [-4.322, -19.962, 15.12], [-1.51, -21.448, 15.195], [1.49, -22.711, 15.66], [-3.974, -22.806, 15.01], [-1.243, -24.227, 14.96], [1.476, -25.479, 15.513], [-3.73, -25.572, 15.191], [-0.835, -27.091, 15.095], [-1.655, -15.777, 15.446], [-3.345, -28.373, 15.501], [-4.284, -17.105, 15.099], [-6.915, -18.399, 15.437], [-7.618, -20.006, 17.768], [-2.607, -17.192, 17.745], [0.019, -18.595, 17.816], [-5.072, -18.656, 17.612], [-2.482, -20.128, 17.672], [0.166, -21.48, 17.798], [-4.917, -21.528, 17.686], [-2.312, -22.978, 17.507], [0.376, -24.287, 17.761], [-4.816, -24.348, 17.62], [-2.029, -25.792, 17.486], [0.644, -27.145, 17.682], [-4.508, -27.149, 17.821], [-1.785, -28.629, 17.713], [-4.414, -29.964, 17.779], [-1.065, -14.43, 20.066], [-3.599, -15.855, 20.066], [-0.9, -17.279, 20.066], [-6.132, -17.279, 20.066], [-3.434, -18.704, 20.066], [-0.736, -20.128, 20.066], [-5.967, -20.128, 20.066], [-3.269, -21.553, 20.066], [-0.571, -22.977, 20.066], [-5.802, -22.977, 20.066], [-3.104, -24.402, 20.066], [-0.406, -25.826, 20.066], [-5.638, -25.826, 20.066], [-2.939, -27.25, 20.066], [-5.473, -28.675, 20.066], [-6.756, -21.553, 22.418], [-1.69, -18.704, 22.418], [-6.592, -24.402, 22.418], [-4.223, -20.128, 22.418], [-1.525, -21.553, 22.418], [1.173, -22.977, 22.418], [-4.059, -22.977, 22.418], [-1.36, -24.402, 22.418], [1.338, -25.826, 22.418], [-3.894, -25.826, 22.418], [-1.196, -27.25, 22.418], [-1.855, -15.855, 22.418], [-3.729, -28.675, 22.418], [-4.388, -17.279, 22.418], [-6.921, -18.704, 22.418]]}, "structure_relaxed_by_DFT": {"cell_angstrom": [[-7.6, -4.273, 0.0], [3.357, -12.82, 0.0], [0.0, 0.0, 27.919]], "elements": ["W", "W", "W", "W", "W", "W", "B", "B", "B", "B", "B", "B", "W", "W", "W", "W", "W", "W", "B", "B", "B", "B", "B", "B", "W", "W", "W", "W", "W", "W", "B", "B", "B", "B", "B", "B", "W", "W", "W", "W", "W", "W", "B", "B", "B", "B", "B", "B", "W", "W", "W", "W", "W", "W", "B", "B", "B", "B", "B", "B", "W", "W", "W", "W", "W", "W", "B", "B", "B", "B", "B", "B", "W", "W", "W", "W", "W", "W", "B", "B", "B", "B", "B", "B", "W", "W", "W", "W", "W", "W", "B", "B", "B", "B", "B", "B", "Ag", "Ag", "Ag", "Ag", "Ag", "Ag", "Ag", "Ag", "Ag", "Ag", "Ag", "Ag", "Ag", "Ag", "Ag", "Ag", "Ag", "Ag", "Ag", "Ag", "Ag", "Ag", "Ag", "Ag", "Ag", "Ag", "Ag", "Ag", "Ag", "Ag", "Ag", "Ag", "Ag", "Ag", "Ag", "Ag", "Ag", "Ag", "Ag", "Ag", "Ag", "Ag", "Ag", "Ag", "Ag", "Ag", "Ag", "Ag", "Ag", "Ag", "Ag", "Ag", "Ag", "Ag", "Ag", "Ag", "Ag", "Ag", "Ag", "Ag"], "positions_angstrom": [[-5.935, -7.26, 5.686], [-3.696, -15.806, 5.686], [-4.816, -11.533, 5.686], [0.576, -5.558, 5.686], [-0.543, -1.284, 5.686], [1.695, -9.831, 5.686], [0.489, -7.843, 5.5], [-0.63, -3.57, 5.5], [1.608, -12.117, 5.5], [-5.848, -4.975, 5.501], [-3.61, -13.522, 5.501], [-4.729, -9.248, 5.501], [-3.293, -7.702, 6.635], [-4.412, -3.428, 6.635], [-2.174, -11.975, 6.635], [-2.068, -5.117, 6.636], [0.171, -13.663, 6.636], [-0.948, -9.39, 6.636], [-1.029, -7.15, 6.113], [-2.148, -2.877, 6.113], [0.09, -11.424, 6.113], [-4.326, -5.667, 6.105], [-2.088, -14.214, 6.105], [-3.207, -9.94, 6.105], [-6.496, -5.141, 7.755], [-4.258, -13.688, 7.755], [-5.376, -9.415, 7.755], [1.133, -7.679, 7.755], [0.014, -3.406, 7.755], [2.252, -11.952, 7.755], [-0.125, -5.741, 7.761], [-1.244, -1.468, 7.761], [0.994, -10.014, 7.761], [-5.237, -7.08, 7.761], [-2.999, -15.626, 7.761], [-4.118, -11.353, 7.761], [-3.826, -5.568, 8.805], [-1.588, -14.115, 8.805], [-2.707, -9.842, 8.805], [-1.536, -7.252, 8.805], [-2.655, -2.978, 8.805], [-0.417, -11.525, 8.805], [-1.43, -4.941, 8.805], [0.808, -13.488, 8.805], [-0.311, -9.214, 8.805], [-3.932, -7.879, 8.805], [-5.05, -3.606, 8.805], [-2.812, -12.152, 8.805], [-5.914, -7.262, 9.963], [-3.678, -15.814, 9.963], [-4.798, -11.534, 9.95], [0.555, -5.56, 9.95], [-0.565, -1.28, 9.963], [1.671, -9.832, 9.963], [0.443, -7.866, 9.97], [-0.672, -3.592, 9.975], [1.564, -12.142, 9.98], [-5.806, -4.952, 9.979], [-3.57, -13.5, 9.976], [-4.686, -9.228, 9.971], [-3.24, -7.681, 10.969], [-4.358, -3.413, 10.966], [-2.13, -11.953, 10.973], [-2.112, -5.14, 10.971], [0.114, -13.679, 10.966], [-1.004, -9.414, 10.968], [-0.881, -7.081, 10.97], [-1.997, -2.803, 10.979], [0.245, -11.343, 10.994], [-4.487, -5.749, 10.992], [-2.248, -14.292, 10.981], [-3.362, -10.012, 10.97], [-6.431, -5.105, 12.157], [-4.206, -13.661, 12.127], [-5.315, -9.384, 12.127], [1.068, -7.715, 12.128], [-0.039, -3.434, 12.127], [2.191, -11.984, 12.155], [0.028, -5.678, 12.55], [-1.094, -1.419, 12.543], [1.074, -9.987, 12.45], [-5.316, -7.108, 12.441], [-3.136, -15.669, 12.524], [-4.282, -11.421, 12.567], [-3.755, -5.545, 13.087], [-1.558, -14.111, 13.084], [-2.724, -9.831, 13.072], [-1.524, -7.269, 13.069], [-2.68, -2.978, 13.082], [-0.491, -11.546, 13.093], [-1.443, -4.964, 13.234], [0.784, -13.514, 13.193], [-0.372, -9.271, 13.212], [-3.881, -7.827, 13.213], [-5.021, -3.575, 13.199], [-2.807, -12.133, 13.236], [-6.763, -21.52, 15.483], [-1.982, -18.571, 15.351], [-7.058, -24.302, 15.451], [-4.426, -19.969, 15.077], [-1.811, -21.452, 15.084], [1.661, -22.605, 15.564], [-4.201, -22.86, 15.18], [-1.058, -24.118, 15.164], [1.533, -25.425, 15.458], [-3.498, -25.524, 15.113], [-0.806, -27.034, 15.086], [-1.667, -15.752, 15.423], [-3.327, -28.357, 15.45], [-4.33, -17.073, 15.054], [-6.934, -18.401, 15.407], [-7.611, -20.016, 17.699], [-2.612, -17.187, 17.67], [-0.015, -18.62, 17.723], [-5.076, -18.638, 17.558], [-2.5, -20.13, 17.588], [0.119, -21.521, 17.687], [-4.962, -21.521, 17.638], [-2.382, -22.981, 17.512], [0.436, -24.267, 17.692], [-4.931, -24.391, 17.499], [-1.996, -25.776, 17.488], [0.67, -27.125, 17.616], [-4.466, -27.152, 17.754], [-1.764, -28.617, 17.635], [-4.401, -29.957, 17.711], [-1.066, -14.435, 19.949], [-3.599, -15.86, 19.949], [-0.901, -17.284, 19.949], [-6.132, -17.284, 19.949], [-3.434, -18.708, 19.949], [-0.736, -20.133, 19.949], [-5.967, -20.133, 19.949], [-3.269, -21.557, 19.949], [-0.571, -22.982, 19.949], [-5.803, -22.982, 19.949], [-3.105, -24.406, 19.949], [-0.407, -25.831, 19.949], [-5.638, -25.831, 19.949], [-2.94, -27.255, 19.949], [-5.473, -28.68, 19.949], [-6.757, -21.557, 22.302], [-1.69, -18.708, 22.302], [-6.592, -24.406, 22.302], [-4.224, -20.133, 22.302], [-1.526, -21.557, 22.302], [1.172, -22.982, 22.302], [-4.059, -22.982, 22.302], [-1.361, -24.406, 22.302], [1.337, -25.831, 22.302], [-3.894, -25.831, 22.302], [-1.196, -27.255, 22.302], [-1.855, -15.859, 22.302], [-3.729, -28.679, 22.302], [-4.388, -17.284, 22.302], [-6.922, -18.708, 22.302]]}, "run_times": ["search of a film's placings with PET-MAD (156 atoms): 104 s on 16 vCPUs (AMD EPYC).", "r²SCAN+rVV10 relaxation of a slab, 5 runs (60 to 156 atoms): 60 to 1,023 s each on 16 vCPUs (AMD EPYC, Intel Xeon)."]}